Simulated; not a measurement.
{"formula": "Ba3In2O6", "space_group": "I4/mmm", "property": "point defect", "of": {"defect": "K on Ba's site", "site": ["Ba", "4e", 0, 0, 0.1831]}, "method": {"name": "HSE06 supercell at one k-point, with the atoms held where r²SCAN left them after a search in PBEsol, and corrected for its size", "program": "VASP 6.6.1, with our DFT code for the band gap and the permittivities, and pydefect 0.10.1 for the correction", "known_error": "Only two deep acceptors' levels were checked, which were 0.06 and 0.13 eV deeper than measured; it binds localised holes less deeply than our study in r²SCAN, by up to 2 eV in the widest gaps."}, "notes": ["Charges from +1 to −1 were calculated, in a supercell of 99 atoms whose images lie 12.6 Å apart. There, at one mean-value k-point, away from Γ, VASP relaxed nine defect structures with PBEsol, and then, with r²SCAN, the best at each charge that the defect held. A relaxation stops, often at its first step in the second functional, once it is predicted to gain under 4 meV more in the first or 8 meV in the second, and that gain is counted. One that runs out of steps may have up to 50 meV left. The size correction (after Kumagai and Oba) uses a static permittivity of 17 to 25 by axis. Of two sites it is on the one that is lowest at a charge of −1, by 0.33 eV in PBEsol. Its other charges were started only there, and on another site its levels may differ.", "Only the nearest neighbours are listed, so longer bonds may be left out.", "The remaining notes are on the crystal's structure and ground state.", "The gap of an oxide of Zn, Cd, In or tetravalent Sn in r²SCAN is often half the real one."], "caution": "Some of these results are doubtful; see the notes after them.", "values": {"host_band_gap_eV": 2.1, "stable_charges": [0, -1], "further_charges_may_be_stable": true, "transition_levels": [{"charges": "0/-1", "above_valence_band_eV": null, "below_conduction_band_eV": null}]}, "structure": {"cell": {"a": 4.203, "c": 21.653}, "sites": [["Ba", "2a", 0, 0, 0], ["Ba", "4e", 0, 0, 0.1831], ["In", "4e", 0, 0, 0.3977], ["O", "4e", 0, 0, 0.3016], ["O", "8g", 0, 0.5, 0.084]], "relaxed_in": "r²SCAN", "starting_structure": "a measured one from the Crystallography Open Database"}, "ground_state": {"method": "r²SCAN", "program": "our DFT code", "energy_above_hull_meV_per_atom": 0, "magnetic_order": "none"}, "notes_on_the_results": {"notes": ["VASP then ran HSE06 on two of the defect's structures and on the perfect cell, with the atoms held. Those are the states that were stable in r²SCAN or might become so, and the hybrid hasn't tested any other charge. The valence-band top is the perfect cell's highest level, moved by r²SCAN's step from its k-point to the true top, and the gap of 2.1 eV is HSE06's by our DFT code.", "As the Fermi level rises through the gap, the defect's charge goes from 0 to −1. (0/−1) isn't settled: at a charge of 0, the study in r²SCAN, with self-interaction taken out, traps its hole, and the hybrid binds it less than that study does, and by under 0.6 eV if at all, on a structure from that study. It isn't known whether the defect can turn positive.", "Counting from the valence-band top, the study from r²SCAN's energies, in the same gap, has (0/−1) at 0.41 eV. That study's energy at a charge of 0 isn't plain r²SCAN's, whose self-interaction tends to spread a carrier. The trapped hole's energy is taken from its orbital, as calculated in the same structure without that carrier.", "At a charge of −1, it has 9 O at 2.61 to 3.16 Å, where Ba had 9 O at 2.57 to 3.00 Å.", "With self-interaction taken out, the study in r²SCAN traps a hole 0.41 eV from the valence-band top, at a charge of 0. Methods can differ by half an eV or more on such a carrier, even on one structure.", "These further numbers aren't settled. A state at a charge of 0 isn't counted, since a carrier is bound less than in r²SCAN with its self-interaction taken out. If it is counted, then by HSE06's own states, at 0 and −1, (0/−1) lies 0.04 eV above the valence-band top.", "No starting structure put a second hole into the first one's distortion, so a state with two may lie lower than any here, which would deepen its level or add one."]}, "run_times": {"this_property": ["Our DFT code, r²SCAN single point (11 atoms, 64 k-points): 6 s on 4 vCPUs (AMD EPYC).", "Our DFT code, HSE06 single point with band energies (11 atoms, 147 k-points, bands at 2 k-points): 84 s on 16 vCPUs (AMD EPYC).", "Our DFT code, r²SCAN single point with band energies (11 atoms, 147 k-points, bands at 4 k-points): 22 s on 4 vCPUs (Intel Xeon).", "Our DFT code, r²SCAN DFPT Γ-point phonons, permittivity and Born charges with their ground state (11 atoms, 100 k-points, further k-points of its own for the field's response): 35 s on 16 vCPUs (AMD EPYC).", "pydefect, finite-size charge corrections, 18 runs: 2 to 4 s each on 4 vCPUs, summing to 44 s.", "Its runs, timed or not, include those on the perfect crystal, and the semilocal search for the defect's structures."]}}